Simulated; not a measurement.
{"property": "binding of a point defect to a dislocation", "host": "Si", "host_structure": "diamond-cubic", "dislocation": "30° Shockley partial", "burgers_vector": "1/6⟨112⟩, 2.22 Å long", "line": "⟨110⟩", "glide_plane": "{111}", "form": "glide set, with its core atoms paired along the line", "defect": "interstitial Zn", "series": ["Interstitials at the 30° Shockley partial in Si, by defect", "Interstitial Zn at the dislocations of Si, by dislocation", "Interstitial Zn at the 30° Shockley partial in diamond-cubic elements, by host"], "definition": "The defect's energy in the perfect crystal less that at its best place found at the core, each over the same cell without it, so that a positive value means attraction. The defect is defined by the atoms added and removed, and may take any shape. The main value has the Fermi level at the middle of each method's own gap, and on each side the charge that HSE06 makes stable there, among those found. The cores' own bands keep their filling.", "cell": "A periodic cell of 576 atoms, 15.4 Å long along the line, has two straight dislocations of opposite sign, joined by a ribbon of intrinsic stacking fault. Each lies 18 Å from the nearest other, and the cell was strained to cancel its mean stress, except along the line. One dislocation takes the defect.", "method": "Plane-wave PAW DFT in our DFT code, at 0 K, with no vibrations or spin–orbit coupling. Every run has a cutoff of 330 eV (the middle of its fade, and below the program's default for many elements) and Gaussian smearing of 0.01 eV. r²SCAN relaxed the structures, at its own lattice. The values in HSE06 and a dielectric-dependent r²SCAN hybrid (8.5% exact exchange, which is 1/ε∞ in r²SCAN) are single points on those. Each supercell's energy follows our DFT code's search for lower electronic states, magnetic ones included. The reference is a perfect supercell of 576 atoms with the same length along the line. Forces are under 0.02 eV/Å, at the k-point (¼, ¼, ¼). Charged cells have Kumagai and Oba's correction, with r²SCAN's static permittivity (a mean of 11.7), and the two cells are aligned by the potential at the atoms farthest from the cores. A charge counts only where our own test finds its carriers bound to the defect, and not spread through the cell or along a core. A carrier that only a hybrid's own relaxation would trap is missed.", "search": "At the core the learned potential PET-MAD made 96 relaxations, from unlike hollows and other places and from random leaps. At each charge of the main search another learned potential relaxed 76 starts. In 72 more in all, the interstitial had changed places with a near atom. DFT relaxed 13 structures: the lowest of those, and at other charges its own lowest, and some for their likeness to the crystal's best. The perfect crystal was searched likewise, with 6 in DFT.", "known_errors": "This kind of calculation missed its small check against measurements. In Si, r²SCAN binds neutral O 44% and neutral B 90% more strongly than measured, and neutral Au 53% more weakly, though measurements average over sites. A weaker check of sites, mostly against images of nitride alloys, passed with 9 of 10: in eight cases in GaN, AlN and diamond (four from one experiment) r²SCAN puts the solute on the observed side of the core, as its size alone would, and in GaN it picks the dislocation that gathers more Al, but not the one that gathers more Mg. Binding energies in other hosts, and the charge levels, are unchecked. In 15 repeats, a cell with 1.8 times the atoms changed r²SCAN's binding by 0.025 eV (3%) on average, and by up to 0.08 eV (20%) for a charged dopant in GaAs. In 5, a longer line changed it by 0.016 eV (1%) on average. In 29 random cases, two searches from different seeds, one twice as wide and neither with exchanges of atoms, gave main values within 0.05 eV in 25. For a vacancy and an interstitial in SiC they differed by 0.6 and 0.7 eV (19 and 66%). In 6 cases the energy at some charge differed by over 0.1 eV, so the other charges and the levels are less sure. On 67 bindings in 14 semiconductors, r²SCAN in VASP differed by 0.024 eV (2%) on average, and at most by 0.18 eV (43%), for Cu in InP. That leaves out five in which VASP ended in another spin state, and those in which it gave no value. In 58 tests of r²SCAN, PBEsol and RPBE on small cells, these settings gave forces within 0.5% of those at 600 eV with the default cores.", "charge": {"at_the_core": 0, "in_the_perfect_crystal": 1}, "binding_energy_eV": {"r²SCAN": 1.29, "HSE06": 1.37, "dielectric-dependent r²SCAN hybrid": 1.29}, "agreement": "All find attraction. They span 0.08 eV, or 6% of their mean size.", "by_charge": {"+2": {"r²SCAN at the core": "9 Si at 2.44–2.91 Å, 0.0 μB, and metastable, as freeing carriers to a band gains 0.74 eV", "r²SCAN in the perfect crystal": "10 Si at 2.46–2.77 Å, 0.0 μB"}, "+1": {"r²SCAN at the core": "11 Si at 2.68–3.32 Å, 1.0 μB", "r²SCAN in the perfect crystal": "10 Si at 2.46–2.76 Å, 1.0 μB", "binding_eV": {"r²SCAN": 0.95, "HSE06": 1.07}}, "0": {"r²SCAN at the core": "10 Si at 2.59–3.23 Å, 0.0 μB", "r²SCAN in the perfect crystal": "10 Si at 2.45–2.76 Å, 0.0 μB", "binding_eV": {"r²SCAN": 1.3, "HSE06": 1.54}}}, "charge_levels": {"about": "Transitions between the charges that count, in eV above the perfect crystal's valence edge, so with no shallow, hydrogen-like ones. HSE06 has only the charges that r²SCAN makes stable in or near its gap, at the core or in the crystal. The core's are given only within the window in which the clean core stays neutral, as judged by the clean array's bands and by opening a bond to trap two carriers.", "r²SCAN": {"crystal's_gap": 0.77, "in_the_perfect_crystal": {"+2/+1": 0.03, "+1/0": 0.4}, "window": [0.14, 0.73], "at_the_core": "none found", "binding_eV_with_the_Fermi_level_at_the_window's_ends": [1.04, 1.3]}, "HSE06": {"crystal's_gap": 1.15, "in_the_perfect_crystal": {"+2/+1": 0.34, "+1/0": 0.74}, "window": [0.16, 1.11], "at_the_core": {"+1/0": 0.27}, "binding_eV_with_the_Fermi_level_at_the_window's_ends": [0.89, 1.54]}}, "by_place": {"about": "r²SCAN's binding at each unlike place that it relaxed, with the charge +2 there and in the perfect crystal. It leaves out 3 where the defect didn't hold that charge or the other dislocation changed, which may be lower.", "columns": ["x from the core's middle (Å)", "y", "the clean site's volume (% over the crystal's)", "nearest atoms", "binding (eV)"], "rows": [[0.6, -4.1, 3.2, "9 Si at 2.44–2.91 Å", 0.18], [1.2, 4.6, -2.4, "10 Si at 2.44–2.81 Å", 0.16], [0.1, 5.4, -1.9, "10 Si at 2.44–2.86 Å", 0.12]]}, "structures_in_r²SCAN": {"about": "Of the main states. Atoms are given in Å from the guest, with z along the line, and at the core y normal to {111}. The crystal's nearest neighbours are 2.36 Å apart. An interstitial's clean site is the six nearest atoms of the clean cell. A Löwdin charge depends on its basis, and suits only a comparison of the two places.", "clean_core": {"period_ang": 7.7, "in_7.70_ang_of_line": {"rings_of_3_4_5_or_7_atoms": {"5": 3}, "atoms_without_their_four_usual_neighbours": {}}, "shortest_and_longest_bonds_ang": {"Si–Si": [2.31, 2.46]}, "least_and_greatest_bond_angle_deg": [90, 126]}, "at_the_core": {"ang_from_the_core's_middle": 0.5, "side": "away from the extra half-plane (stretched)", "clean_site's_Voronoi_volume_percent_over_the_crystal's": 5.3, "electron's_potential_energy_at_the_clean_site_over_the_far_atoms'_eV": -0.13, "nearest_atoms": "10 Si at 2.59–3.23 Å", "host_atoms_that_moved_over_0.3_bonds": 0, "Lowdin_charge_e": 0.81, "moment_added_to_the_cell_muB": 0.0, "atoms": ["Zn 0.00 0.00 0.00", "Si -2.04 0.34 -1.56", "Si 1.85 0.32 1.79", "Si 1.60 -2.03 1.31", "Si -0.08 1.31 -2.58", "Si 1.96 0.29 -2.17", "Si -1.86 -2.01 -1.09", "Si -0.67 -2.77 0.92", "Si -0.09 1.30 2.78", "Si 2.98 1.11 -0.17", "Si -2.15 0.31 2.39", "Si -3.17 1.11 0.39", "Si 1.62 -2.04 -2.55", "Si -1.87 -2.01 2.77", "Si 2.73 -2.83 -0.61", "Si -0.07 3.55 -1.87", "Si -0.66 -2.76 -2.93", "Si -0.08 3.55 2.13"]}, "in_the_perfect_crystal": {"nearest_atoms": "10 Si at 2.46–2.76 Å", "host_atoms_that_moved_over_0.3_bonds": 0, "Lowdin_charge_e": 1.24, "moment_added_to_the_cell_muB": 1.0, "guest's_Hirshfeld_moment_muB": 0.15, "charge_correction_eV": 0.07, "atoms": ["Zn 0.00 0.00 0.00", "Si 1.16 -0.82 -2.01", "Si 1.16 -0.82 2.01", "Si -2.32 -0.82 0.00", "Si 0.00 2.46 0.00", "Si -1.13 -1.59 -1.95", "Si 1.13 1.60 -1.95", "Si 2.25 -1.59 0.00", "Si -1.13 -1.59 1.95", "Si 1.13 1.60 1.95", "Si -2.26 1.60 0.00"]}}, "run_times": ["r²SCAN relaxation of the host alone in the dipole's cell, with a search for lower electronic states, in our DFT code (576 atoms): 293 s on 32 vCPUs (AMD EPYC).", "a search of a defect's sites and shapes, with the learned potential PET-MAD, 2 runs (576 atoms): 357 to 573 s each on 16 vCPUs (AMD EPYC).", "r²SCAN relaxation of the defect in the dipole's cell, with a search for lower electronic states, in our DFT code, 10 runs (577 atoms): 302 to 4,691 s each on 32 vCPUs (AMD EPYC, Intel Xeon).", "relaxations with a learned potential, and not DFT, 13 runs (577 atoms): 4 to 17 s each on one shared H100.", "HSE06 single point of the defect in the dipole's cell, with a search for lower electronic states, in our DFT code, 3 runs (577 atoms): 46 to 49 s each on one H100.", "HSE06 single point of the host alone in the dipole's cell, with a search for lower electronic states, in our DFT code (576 atoms): 46 s on one H100.", "r²SCAN relaxation of carriers that the clean core traps, in the dipole's cell, with a search for lower electronic states, in our DFT code, 2 runs (576 atoms): 335 to 360 s each on 32 vCPUs (AMD EPYC).", "dielectric-dependent r²SCAN hybrid single point of the defect in the dipole's cell, with a search for lower electronic states, in our DFT code (577 atoms): 60 s on one H100.", "dielectric-dependent r²SCAN hybrid single point of the host alone in the dipole's cell, with a search for lower electronic states, in our DFT code (576 atoms): 57 s on one H200.", "r²SCAN relaxation of the host alone in the perfect supercell, with a search for lower electronic states, in our DFT code (576 atoms): 321 s on 32 vCPUs (AMD EPYC).", "r²SCAN relaxation of the defect in the perfect supercell, with a search for lower electronic states, in our DFT code, 6 runs (577 atoms): 332 to 1,113 s each on 32 vCPUs (AMD EPYC, Intel Xeon).", "HSE06 single point of the defect in the perfect supercell, with a search for lower electronic states, in our DFT code, 3 runs (577 atoms): 46 to 49 s each on one H100.", "HSE06 single point of the host alone in the perfect supercell, with a search for lower electronic states, in our DFT code (576 atoms): 47 s on one H100.", "dielectric-dependent r²SCAN hybrid single point of the defect in the perfect supercell, with a search for lower electronic states, in our DFT code (577 atoms): 61 s on one H100.", "dielectric-dependent r²SCAN hybrid single point of the host alone in the perfect supercell, with a search for lower electronic states, in our DFT code (576 atoms): 56 s on one H200.", "r²SCAN relaxation of the defect in the dipole's cell, with a search for lower electronic states, in our DFT code, 3 runs (577 atoms): 27 to 41 s each on one H100."]}